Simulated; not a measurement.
{"formula": "Ba2Ga6O11", "space_group": "Pnnm", "property": "point defect", "of": {"defect": "Ba vacancy", "site": ["Ba", "4g", 0.0335, 0.155, 0]}, "method": {"name": "r²SCAN supercell at one k-point, searched from several starting structures in PBEsol, corrected for its size, and set against HSE06's band edges", "program": "VASP 6.6.1, with our DFT code for the band edges and the permittivity, and pydefect 0.10.1 for the correction", "known_error": "This sort of defect wasn't checked systematically, but donors' levels deeper than 0.1 eV were 0.4 eV from measured ones on average, and anion vacancies' 0.6 eV, and localised holes were up to 0.8 eV too deep; formation energies were 0.5 eV off for Schottky and Frenkel pairs, nearly all in halides, and a like calculation of neutral oxygen vacancies was 0.8 eV off."}, "notes": ["The remaining notes are on the crystal's structure and ground state.", "The gap in r²SCAN is typically 20 to 30% too narrow, by our tests."], "caution": "Some of these results are doubtful; see the notes after them.", "values": {"host_band_gap_eV": 4.54, "stable_charges": [0, -1, -2], "further_charges_may_be_stable": true, "transition_levels": [{"charges": "0/-1", "above_valence_band_eV": null, "below_conduction_band_eV": null}, {"charges": "-1/-2", "above_valence_band_eV": 1.31, "below_conduction_band_eV": 3.23, "kind": "hole localised at the defect"}], "formation_energy_with_fermi_level_at_valence_band_top_eV": {"0": null, "-1": 5.23, "-2": 6.54}, "formation_energy_with_fermi_level_in_mid_gap_eV": 2.0, "growth_for_these_energies": {"favours_the_defect": "most", "chemical_potentials_from_elements_at_0_K_eV": {"Ba": -5.51}, "in_equilibrium_with": ["O₂ gas at 1000 K and 1 bar", "solid BaGa₄O₇ (structure by analogy)"]}, "opposite_growth": {"chemical_potentials_from_elements_at_0_K_eV": {"Ba": -2.99}, "in_equilibrium_with": ["elemental Ga", "solid BaGa₂O₄ (structure by analogy)"], "adds_to_formation_energy_eV": 2.51}, "unpaired_electrons": {"-1": 1, "-2": 0}, "capture_of_a_carrier": {"charge_before": -1, "captures": "electron", "zero_phonon_line_eV": 3.23, "relaxation_energy_eV": 1.15, "mean_phonon_energy_meV": 57, "huang_rhys_factor": 20.3, "classical_barrier_to_nonradiative_capture_eV": 0.93, "emission_peak_if_radiative_eV": 2.08, "emission_width_at_300_K_eV": 0.67}}, "structure": {"cell": {"a": 5.096, "b": 22.998, "c": 8.805}, "sites": [["Ba", "4g", 0.0335, 0.155, 0], ["Ba", "4g", 0.3936, 0.6402, 0], ["Ga", "2a", 0, 0, 0], ["Ga", "2c", 0, 0.5, 0], ["Ga", "4e", 0, 0, 0.3328], ["Ga", "8h", 0.0103, 0.4272, 0.3207], ["Ga", "8h", 0.1137, 0.2868, 0.2058], ["O", "4g", 0.0605, 0.2989, 0], ["O", "4g", 0.3275, 0.0546, 0], ["O", "4g", 0.3279, 0.456, 0], ["O", "8h", 0.0063, 0.6529, 0.3208], ["O", "8h", 0.0278, 0.7835, 0.2632], ["O", "8h", 0.1442, 0.951, 0.1633], ["O", "8h", 0.1777, 0.548, 0.1576]], "relaxed_in": "r²SCAN", "starting_structure": "a calculated one from the Materials Project"}, "ground_state": {"method": "r²SCAN", "program": "our DFT code", "energy_above_hull_meV_per_atom": 0, "magnetic_order": "none"}, "notes_on_the_results": {"notes": ["Charges from +2 to −2 were calculated, in a supercell of 152 atoms whose images lie 10.2 Å apart. There, at one mean-value k-point, away from Γ, VASP relaxed 40 defect structures with PBEsol, and then, with r²SCAN, the best at each charge that the defect held. A relaxation stops, often at its first step in the second functional, once it is predicted to gain under 4 meV more in the first or 8 meV in the second, and that gain is counted. One that runs out of steps may have up to 50 meV left. The size correction (after Kumagai and Oba) uses a static permittivity of 11.5 to 13.1 by axis. Of two sites it is on the one that is lowest at a charge of −2, by 0.19 eV in PBEsol. Its other charges were started only there, and on another site its levels may differ.", "Aligned by the mean electrostatic potential, HSE06's valence-band top lies 0.76 eV below r²SCAN's, and its conduction-band bottom 0.34 eV above r²SCAN's, whose gap is 3.44 eV with the supercell's settings. Unless it is said below, a deep level stays put while those edges move, so its depth changes by that edge's shift.", "The level (0/−1) isn't given: a further hole may well be held like the one before it, but this method can't show how deeply. At the level (−1/−2) the hole is localised on a single O (one with 1 Ba and 2 Ga neighbours). Its energy is taken from the orbital that it empties, in the distorted cell with that orbital filled, since r²SCAN would spread it out, and moves with the valence-band top from r²SCAN to HSE06. It isn't known whether the defect can turn positive.", "At a charge of −2, its 10 nearest O (at first 2.73 to 3.31 Å away) move by 0.1 to 0.3 Å outwards. At a charge of −1 the defect has the localised hole. 83% of its orbital is on one O. The O's 2 bonds to Ga, of 1.80 Å, lengthen by 0.12 Å, and its bond to Ba, of 2.87 Å, lengthens by 0.15 Å.", "At a charge of 0 it or the atoms near it can rearrange, but the best such structure that was found misses being stable by 0.55 eV where it comes nearest: one O atom nearby moves 1.6 Å, and then has 1 O at 1.52 Å.", "At a charge of −1 the defect can capture an electron from the conduction-band bottom, which frees 3.23 eV. The atoms then move, by 3.3 amu^½ Å in mass-weighted distance, and give 1.15 eV to phonons, so the emission peaks at 2.08 eV. Of that relaxation, 0.20 eV is the correction for the cell's size, mostly for the ions' polarisation beyond it. The motion and its forces are only those within the cell. By the forces that set off that motion, the phonons' mean energy is 57 meV, and so the Huang–Rhys factor is 20. That makes the band 0.60 eV wide at half its height in the cold, and 0.67 eV at 300 K. The two states' parabolas cross 0.93 eV up, which is the classical barrier to capture without light. Any error in HSE06's gap passes into these energies. Stiff modes rule the phonons' mean energy, so the Huang–Rhys factor is a lower bound. In our tests in GaN, this method's emission peaks were 0.15 to 0.9 eV too low.", "At a charge of +2 at least one starting structure didn't settle, or rearranged the whole cell, and is left out. At a charge of 0 or above, the vacancy's holes can bond the anions around it in many ways. So further starting structures brought those anions together, or moved one towards the empty site. The most promising new structures, if any, were also relaxed in r²SCAN, and count where it finds them clearly lower. A still lower one isn't ruled out.", "These further numbers aren't settled. By r²SCAN's own states, at +2, 0, −1 and −2, without the trapped one, (0/−2) lies 0.47 eV above the valence-band top, and the metastable (0/−1) lies 0.77 eV above the valence-band top. A carrier in a wide orbital is counted from its band edge there, and moves with it from r²SCAN to HSE06. The energy of so spread a hole depends on the cell. At its one k-point, the perfect crystal's highest filled level lies 0.03 eV below the valence-band top.", "By this method a hole also traps itself in the perfect crystal, by 0.99 eV, so no more than the rest of its depth binds it to the defect.", "These numbers aren't settled, and are only for information. With the Fermi level at the valence-band top, the formation energy came out at 5.04 eV or less at a charge of 0. A bound isn't a run's energy, but that of the next charge with a weakly bound carrier added.", "With the Fermi level at the valence-band top, the formation energy is 5.60 eV at a charge of +2. By these runs that charge is never stable, and in a larger cell the defect may not keep it.", "O₂ is taken as no richer than at 1000 K and 1 bar, and all else is at 0 K. With the Fermi level less than 1.27 eV below the conduction-band bottom its energy is below zero, so it would form until it had pushed the Fermi level back.", "Only the nearest neighbours are listed, so longer bonds may be left out. HSE06 often makes so wide a gap too narrow, by a few tenths of an eV or, in the widest, by over 2 eV, so levels may lie further from one edge or both than is given, and one just inside the true gap may be missed. The edges' error also passes into the formation energies of charged states, and of those with a shallow or localised carrier."]}, "run_times": {"this_property": ["Our DFT code, r²SCAN single point (76 atoms, 15 k-points): 15 s on 16 vCPUs (AMD EPYC).", "Our DFT code, HSE06 single point with band energies (76 atoms, 6 k-points, bands at 1 k-point): 6.0 min on 32 vCPUs (Intel Xeon).", "Our DFT code, r²SCAN single point with band energies (76 atoms, 24 k-points, bands at 4 k-points): 31 s on 16 vCPUs (AMD EPYC).", "Our DFT code, r²SCAN DFPT Γ-point phonons, permittivity and Born charges with their ground state (76 atoms, 15 k-points, further k-points of its own for the field's response): 10 min on 16 vCPUs (AMD EPYC).", "pydefect, finite-size charge corrections, 32 runs: 2 to 11 s each on 4 vCPUs, summing to 2.0 min.", "Its runs, timed or not, include those on the perfect crystal, and any on an element, but not those behind its hull of competing phases."]}}